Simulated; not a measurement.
{"formula": "TlBr", "space_group": "Pm-3m", "property": "the optical frequencies, with the atoms that move in each", "method": {"name": "lattice dynamics at Γ, starting from the crystal as relaxed in r²SCAN+rVV10", "program": "our DFT code", "run_in": "r²SCAN+rVV10", "as_run": ["Our DFT code calculated the vibrations at Γ from displacements in r²SCAN+rVV10, for the relaxed crystal."], "in_general": "The harmonic frequencies at the zone centre of the primitive cell are calculated in the ground state's own method and magnetic order, for a metal or an insulator. They leave out the longitudinal shift, anharmonicity and the rest of the zone, so they can't show that a crystal is stable. Against 15 or more crystals' measurements, r²SCAN's and HSE06's highest frequency was typically 2 or 3% off, more if soft. Our DFT code gives the force constants, or VASP the forces on displaced atoms, from which our own scripts take them. The scripts impose the crystal's symmetry and the acoustic sum rule, and find the modes."}, "notes": ["Our DFT code calculated the vibrations at Γ from displacements in r²SCAN+rVV10, for the relaxed crystal."], "structure": {"cell": {"a": 3.946}, "sites": [["Tl", "1a", 0, 0, 0], ["Br", "1b", 0.5, 0.5, 0.5]], "relaxed_in": "r²SCAN+rVV10", "starting_structure": "a measured one from the Crystallography Open Database"}, "values": {"lowest_optical_vibration_at_Γ_in_cm⁻¹": 45, "highest_vibration_at_Γ_without_the_longitudinal_shift_in_cm⁻¹": 45}, "notes_on_the_results": {"notes": ["Optical vibrations at Γ in cm⁻¹: 45 (×3). Its kinetic energy is 72% Br and 28% Tl. In a polar crystal these are the transverse frequencies.", "Each element's frequency in cm⁻¹, if one of its atoms moved in every primitive cell, all in step, with the other atoms held, as a root mean square over sites and directions: Tl 24 and Br 38. That leaves out the forces between an atom and its own copies, the nearest 3.9 Å away, so an atom that moved alone could be far faster. The root mean square of all the frequencies at Γ, with the three acoustic ones as zero, is 32 cm⁻¹."]}, "run_times": {"this_calculation": ["Our DFT code, r²SCAN+rVV10 finite-difference Γ-point phonons with their ground state (2 atoms, 256 k-points): 11 s on 4 vCPUs (Intel Xeon)."]}}